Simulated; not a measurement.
{"formula": "K2NiP2O6", "space_group": "R-3m", "property": "band gap", "method": {"name": "HSE06, without phonons or spin–orbit coupling", "program": "dft", "known_error": "In our tests on 44 magnetic insulators of 3d metals, HSE06 missed the measured gap, mostly an edge of absorption, by 0.7 eV on average, and was usually too wide."}, "notes": ["Whether the gap is direct is judged in the zone of the magnetic cell, which is twice as large as the crystal's primitive cell and folds its bands.", "Excitations within a partly filled d shell can absorb light far below this gap.", "The remaining notes are on the crystal's structure and ground state.", "r²SCAN+U can choose the wrong magnetic order, or give one to a crystal that really has none."], "caution": "The crystal's structure or ground state is in some doubt; see the notes after the results.", "values": {"band_gap_eV": 4.99, "gap_type": "indirect", "least_direct_gap_eV": 5.03, "sizes_of_the_largest_moments_within_atomic_spheres_μB": {"Ni": 1.77}}, "structure": {"cell": {"a": 5.504, "c": 16.221}, "sites": [["K", "6c", 0, 0, 0.2249], ["Ni", "3a", 0, 0, 0], ["P", "6c", 0, 0, 0.4329], ["O", "18h", 0.155, 0.845, 0.5916]], "relaxed_in": "r²SCAN+U (U = 2.4 eV on Ni)", "starting_structure": "a calculated one from the Alexandria database"}, "ground_state": {"method": "r²SCAN+U", "program": "dft", "energy_above_hull_meV_per_atom": 86, "band_gap_eV": 3.85, "magnetic_order": "antiferromagnetic"}, "notes_on_the_results": {"notes": ["The remaining notes are on the crystal's structure and ground state.", "The lowest calculated mixture of competing phases rests on the fitted energy of Ni, with which that metal's compounds are usually off by 0.1 eV for each of its atoms, and seldom by over 0.3. Alloys and other metal-rich compounds of Ni are left out in r²SCAN+U, and one of them might lower the mixture."]}, "run_times": {"this_property": ["HSE06 single point with band energies (22 atoms, 25 k-points, bands at 6 k-points, spin-polarised): 92 s on 16 vCPUs (Intel Xeon)."]}}